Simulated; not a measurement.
{"formula": "FrH4I3", "space_group": "C2/m", "property": "electric field gradients and quadrupole couplings", "method": {"name": "r²SCAN+rVV10", "program": "dft", "known_error": "In our tests on 74 crystals, 83 quadrupole couplings of various elements lay typically 10% from the measured ones, and within 25% four times in five, though small ones can be far off."}, "notes": ["The gradients are for atoms at rest. Vzz is the tensor's principal value of largest size. A coupling is the size of eQVzz/h, for the isotope's tabulated quadrupole moment Q (Stone, IAEA, INDC(NDS)-0833, 2021). A site's number counts its element's sites in the structure's order.", "Spin–orbit coupling is left out, which can move the gradients at and beside I. In our tests it moved some heavy elements' by next to nothing, and Bi's in Bi₂Se₃ by over half.", "We haven't compared a gradient at Fr with measurement, so the known error doesn't cover it.", "Our tests had no ²H.", "The remaining notes are on the crystal's structure and ground state.", "Nearly all the compounds of Fr from which the hull is built are copies of like elements' compounds, so a missing competing phase is likelier than usual.", "The gap in r²SCAN+rVV10 is typically 20 to 30% too narrow, by our tests.", "With spin–orbit coupling a gap in r²SCAN+rVV10 is usually too narrow, so it needn't be nearer the real one than the gap without."], "structure": {"cell": {"a": 16.185, "b": 5.334, "c": 6.074, "beta": 104.91}, "sites": [["Fr", "2a", 0, 0, 0], ["H", "4i", 0.1675, 0, 0.4891], ["H", "4i", 0.1922, 0, 0.4006], ["I", "2d", 0, 0.5, 0.5], ["I", "4i", 0.3427, 0, 0.124]], "relaxed_in": "r²SCAN+rVV10", "starting_structure": "a guess, made by putting other elements into another crystal's structure, with its cell estimated from like compounds, by learned potentials and a fit to DFT's volumes"}, "values": {"sites": {"Fr": {"Vzz_1e21_V_per_m2": 8.05, "asymmetry": 0.58}, "H1": {"Vzz_1e21_V_per_m2": 3.2, "asymmetry": 0.02, "isotope": "2H", "quadrupole_coupling_size_MHz": 0.221, "highest_NQR_line_MHz": 0.167}, "H2": {"Vzz_1e21_V_per_m2": 3.16, "asymmetry": 0.02, "isotope": "2H", "quadrupole_coupling_size_MHz": 0.218, "highest_NQR_line_MHz": 0.165}, "I1": {"Vzz_1e21_V_per_m2": 127, "asymmetry": 0.03, "Vzz_axis": "towards a neighbouring I", "isotope": "127I", "quadrupole_coupling_size_MHz": 2112, "highest_NQR_line_MHz": 633}, "I2": {"Vzz_1e21_V_per_m2": 72.2, "asymmetry": 0.02, "Vzz_axis": "towards a neighbouring I", "isotope": "127I", "quadrupole_coupling_size_MHz": 1202, "highest_NQR_line_MHz": 360}}}, "ground_state": {"method": "r²SCAN+rVV10", "program": "dft", "energy_above_hull_meV_per_atom": 32, "magnetic_order": "none"}, "notes_on_the_results": {"notes": ["By Löwdin's projections, I1's p orbital along the axis of Vzz holds 1.15 electrons, and the two across it 1.96 each on average; I2's p orbital along the axis of Vzz holds 1.44 electrons, and the two across it 1.95 each on average. These counts move charge from anions to cations, so they compare only between sites with like neighbours, and to about 0.03 electron. In our tests such counts followed large changes of a gradient, but not always those of about 10%."]}, "run_times": {"this_property": ["r²SCAN+rVV10 single point with electric field gradients (8 atoms, 160 k-points): 49 s on 4 vCPUs (Intel Xeon).", "r²SCAN+rVV10 single point (8 atoms, 160 k-points): 60 s on 4 vCPUs (Intel Xeon).", "Together these used 7.3 vCPU-minutes."]}}